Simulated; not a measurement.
{"title": "Selective deposition: MoCl₅ [molybdenum pentachloride] on a layer of the inhibitor hexyne [3-hexyne] on bare Mo(110)", "layer": {"each_molecule_binds_by": "hexyne → C₆H₉* + ½ H₂", "molecules_in_the_full_cell": 5, "molecules_per_nm2": 3.3, "note": "The layer is taken as given here, whether or not it would form and last at a process's temperature."}, "notation": "A star marks what is bound to the surface, and an inhibitor's group is written as its formula in square brackets.", "series": [{"series": "Selective deposition: MoCl₅ [molybdenum pentachloride] on a layer of hexyne [3-hexyne] on each surface", "what_changes": "the surface"}, {"series": "Selective deposition: each precursor on a layer of hexyne [3-hexyne] on bare Mo(110)", "what_changes": "the precursor"}, {"series": "Selective deposition: MoCl₅ [molybdenum pentachloride] on a layer of each inhibitor on bare Mo(110)", "what_changes": "the inhibitor"}], "method": {"slab": "The slab was cut from the bulk crystal, with 4 atomic layers. The lowest 2 are held at the bulk's places. Its pattern was then repeated in a wider cell. Learned potentials proposed the layer's packing. For this record DFT relaxed all but the 44 held atoms of the slab's 163 (Mo₈₈C₃₀H₄₅), in a periodic cell of 12.96 by 13.34 Å at 117° (1.54 nm²) that is 27.5 Å high. Those atoms and that height are the full layer's.", "dft": "Plane-wave PAW DFT, with a cutoff of 510 eV (around which the plane waves fade out), a 2×2 mesh of k-points shifted from Γ by 0.5 and 0.5 of a step, Gaussian smearing of 0.2 eV and a dipole correction. Each gas is one molecule in a box, at the same cutoff. Structures were converged on r²SCAN+rVV10's own forces, to 0.05 eV/Å, or at worst 0.1, unless a doubt says otherwise, by our optimiser, in which a learned potential only chooses the next point. Each energy is then a single point with a search for lower electronic states, magnetic ones included. The values in optB88-vdW and rev-vdW-DF2 are such single points on r²SCAN+rVV10's structures, and not those methods' own minima or saddles.", "search": "The structures were proposed by the potential PET-MAD (PET-MAD-S 1.6, learned from r²SCAN without spin), with D3(BJ) added. For binding, the whole precursor was dropped on the layer from up to 32 starts, and the lowest were briefly annealed with the layer. A reaction's own start counts as bound too, unless the potential's way in to it has a hump that would hinder it. A lower start behind such a hump is noted, or listed as a reaction if it binds by over 1.8 eV. Each search's energies count from the lowest, in DFT, of a few forms of the layer alone, among them any lower one that it had itself made. These reactions were searched, unless a note says otherwise: the sort that is fastest on the clean face and up to two others, at the roomiest places that the layer leaves, and the likeliest of a few sorts of attack on the inhibitor. For each, the precursor was lowered into the layer from up to 32 starts, held with its bonds half made, and annealed. The lowest structures were climbed to saddles, or scanned along those bonds. Where the top was low, the precursor was also drawn back out by stages, to look for a higher point on its way in. DFT then converged the best path's top and its products, but didn't follow the path between them. A saddle has a negative curvature in DFT along the reacting bonds, and may have soft unstable motions besides. Where none was reached, the top is a structure that springs held, without the springs' energy, which can lie above or below the true saddle. Where the way in has a top too, the values are for the one whose free energy at 500 K is estimated to be higher, and each rate takes whichever is higher by its own method and temperature. A second learned potential also annealed some of the best structures, and its structure is used where DFT found that clearly lower. A lower pose or path, or another reaction altogether, may exist.", "warnings": "The optimiser's points go through the program's interface for dynamics, which can warn of a trajectory's energy whenever the search jumps to an unrelated structure. A real change of electronic state at a given structure shows against its single point, and is then listed as a doubt.", "states": "All of these are r²SCAN+rVV10's, unless a key names another method. An atom's number is its place in the cell, and a bonded neighbour is any atom within about 1.3 times the sum of the covalent radii, which at a saddle can be a mere contact. Energies count from the surface before the step, with any arriving gas far away. Atoms' moments are Hirshfeld's. The dipole is the whole cell's, and is positive where its positive end is on top. The room above a site is the mean distance to the inhibitors' nearest heavy atom from points 1.5, 3 and 4.5 Å above it, each counted up to 6 Å. Positions are those of the precursor and the atoms that hold it, with the vacuum along +z.", "rates": "Rates are by transition-state theory, from each named method's energies on r²SCAN+rVV10's structures, with a value for each temperature. The spread is the range of the methods' logarithms. rev-vdW-DF2 and optB88-vdW are close kin, so their agreement shows little. Gases are ideal, with their translation, rigid rotation, symmetry number and spin. Vibrations from the clean face are r²SCAN+rVV10's harmonic ones for the same sort of state without the inhibitor, so they leave out any entropy that crowding takes. Estimated vibrations come from a rule of ours, which turns a gas's rigid motions into soft vibrations and is fitted to calculated ones, so their prefactors are only typical ones. On 919 calculated states, most of them outside that fit, it misses the free energy's thermal part by 12% on average (about 13-fold in a rate at 280 °C), and by far more with bulky ligands, so it's shifted to match a like calculated state where there is one. Every site is taken to cover 0.2 nm², to match the calculated one, to ignore its neighbours and to trap each molecule that strikes it while it's empty. Desorption follows from that by detailed balance. “At once” marks a constant over kT/h, about 10¹³ s⁻¹, where this theory fails and no spread is given. A reaction's rate is how fast an unreacted site is converted for good, if that were its only reaction. A product can fall back until its by-product leaves, or until a further step uses it up, which is assumed to take a second. Only the time that a site spends unreacted is counted, so a rate can exceed that step's. The rate includes the wait for a molecule, so it can't exceed the collisions, and methods that all reach that limit may still differ on the barrier. Tunnelling, other conformers and a weakly bound molecule's free gliding are left out, so the spread isn't the whole error. These are single steps on an ideal face, and not rates of growth. An unbonded top on the way in has a loose molecule's estimate, plus 0.14 eV at 500 K, which is the mean excess of six such tops' own vibrations on oxides."}, "known_errors": ["This method's transition states missed our check against measurements: r²SCAN+rVV10 put 18 of 19, mostly of small molecules on silicon and metals, lower against the gas than experiments do, and was off by 0.38 eV on average (76% of their mean size, or 3.7 decades in a rate at 250 °C), and rev-vdW-DF2 by 0.30 eV (59%). A second check judged r²SCAN+rVV10's mean errors by pass marks that we fixed beforehand. Its measurements are mostly of small molecules, and its desorptions mostly of weakly bound ones, near 200 K. The 55 free-energy barriers to desorption from metals were 22% off, mostly too high, which passes, but is no better than guessing one value for all (rev-vdW-DF2 was 30% off, mostly too low, and misses). Without Au and Ag r²SCAN+rVV10's error is 32%, which would miss. The 31 on bare oxides and graphite were 18% off, which passes (rev-vdW-DF2 was 29% off, and misses). The 20 prefactors of desorption were 1.5 decades off, mostly too high, which only just passes, but is no better than guessing one value for all. The 16 free-energy barriers to a first reaction on metals were 26% off, mostly too low, which misses (rev-vdW-DF2 was 26% off, mostly too low, and misses). The 14 free-energy barriers to a layer's decomposition on metals were 51% off, mostly too high, which misses, and is no better than guessing one value for all (rev-vdW-DF2 was 50% off, and misses). The worst was four times too high, in a perfect layer that left its fragments no free site, and 3 more layers gave no value. The 10 chances that a precursor reacts at a collision were 4.2 decades off, too high in 8, which misses, and is no better than guessing one value for all (rev-vdW-DF2 was 4.0 decades off, too high in 8, and misses). About half of those references are our estimates from the dose that saturates a face, whereas the calculation is for its best site. The 12 chances that H₂ or CH₄ reacts at a collision with a metal were 1.6 decades off, too high in 12, which passes (rev-vdW-DF2 was 1.0 decades off, too high in 10, and passes). The 43 full layers' densities were 27% off, which misses. On metals the outcome was right for 42 of 43 molecules that react on heating, and 18 of 27 that leave whole, which misses. Another 5 of its slowest cases hadn't ended. No rate was checked for a precursor of Mo, Ru or Hf, on a native oxide, or for any precursor on a layer.", "The layer is one packing in a small periodic cell, on an ideal slab, and a missing molecule repeats in every cell. A real layer has a range of gaps, and boundaries and dirt, and can spread aside to make room. A co-reactant can also change it, as by hydrolysing a silane's remaining ligands. So these numbers don't say whether a real film grows. No barrier in a layer has been checked against a measurement.", "Forty cases on layers were searched again, from another seed and with twice the effort. In r²SCAN+rVV10, 76 bound states moved by 0.06 eV on average (5% of the binding), and three were lower by 0.2 to 0.9 eV. 126 reactions' tops moved by 0.15 eV (13% of their mean distance from the gas's level): 12 were lower by 0.2 to 1.3 eV, and 14 higher by 0.2 to 1.0. So the fastest rate at 250 °C moved over a hundredfold on 17 of 75 faces. Both searches share their potentials and their rules for sites, and can miss the same path.", "Outside the rates, energies are electronic ones, extrapolated to no smearing, with no zero-point, thermal or entropy terms and no spin–orbit coupling. They hold for this slab and coverage, and the slab's size wasn't varied for this case.", "These are calculated steps on ideal slabs, and no forecast of whether or where a film grows, even where the methods agree. A rule that we built on such steps called 22 of 50 published cases of selective deposition rightly (44%), where always saying “no selectivity” gets 25."], "on_the_full_layer": {"the_layer_alone": {"room_above_the_roomiest_site_Å": 2.3, "work_function_eV": 3.39, "dipole_e_Å": 1.23}, "binding": {"doubts": ["Some of these results are doubtful; see the notes after them."], "value": {"quantity": "adsorption energy of the whole precursor, which is negative where it binds", "eV": {"r²SCAN+rVV10": -1.66, "optB88-vdW": -1.53, "rev-vdW-DF2": -1.29}, "agreement": "The slab's 3 methods with dispersion agree on the sign, and span 0.37 eV, or 22% of r²SCAN+rVV10's value."}, "held_by": "the charge that it has traded with the surface, with no bond or hydrogen bond, going by distances", "shortest_distances_Å": {"its Cl to an inhibitor's H": 2.65}, "height_of_its_Mo_above_the_undisturbed_layer's_highest_heavy_atom_Å": 2.5, "bader_charge_of_the_bound_molecule_e": -0.77, "notes_on_the_results": {"doubts": ["The bound precursor is partly or wholly an ion, with no bond to the face or the layer. Such ions repel, so this binding holds only for about one to a cell, and doesn't show that they would fill the sites. No hybrid checked that transfer of charge, which semilocal functionals tend to overstate."]}}, "reactions": [{"sort": "scission of its Mo–Cl bond", "equation": "MoCl₅ → MoCl₄* + Cl*"}], "not_searched": ["No attack on the inhibitor was searched, since none of the usual sorts suits it and this precursor."], "note_on_the_rates": "They have each molecule wait as the bound ion, whose coverage isn't known. For the gas meeting an empty site, which is an upper limit, the fastest has a log10 rate of 4.1 per site per second at 250 °C in r²SCAN+rVV10.", "rates": {"celsius": [250, 400, 550], "gas_pressure_Pa": 10, "log10_collisions_with_a_site_per_second": [4.1, 4.1, 4.0], "the_whole_molecule": {"vibrations": "estimated", "entropy_of_adsorption_J_per_mol_K_at_400_C_and_1_bar": -172, "desorption": {"log10_prefactor_per_second_at_400_C": 16.8, "arrhenius_activation_energy_eV_at_400_C": {"r²SCAN+rVV10": 1.52, "rev-vdW-DF2": 1.15, "optB88-vdW": 1.38}, "log10_rate_constant_per_second": {"r²SCAN+rVV10": [2.2, 5.5, 7.5], "rev-vdW-DF2": [5.8, 8.3, 9.8], "optB88-vdW": [3.5, 6.5, 8.4], "spread": [3.6, 2.8, 2.3]}}, "log10_share_of_sites_taken_if_it_did_not_react": {"r²SCAN+rVV10": [0.0, -1.4, -3.5], "rev-vdW-DF2": [-1.6, -4.2, -5.8], "optB88-vdW": [-0.1, -2.4, -4.3], "spread": [1.6, 2.8, 2.3]}}, "reactions": [{"equation": "MoCl₅ → MoCl₄* + Cl*"}]}}, "on_the_layer_with_one_molecule_missing": {"the_layer_alone": {"room_above_the_roomiest_site_Å": 2.9, "work_function_eV": 3.51, "dipole_e_Å": 1.14}, "binding": {"value": {"quantity": "adsorption energy of the whole precursor, which is negative where it binds", "eV": {"r²SCAN+rVV10": -5.07, "optB88-vdW": -4.46, "rev-vdW-DF2": -4.49}, "agreement": "The slab's 3 methods with dispersion agree on the sign, and span 0.61 eV, or 12% of r²SCAN+rVV10's value."}, "held_by": "bonding of its Mo to the face's Mo and bonding of its Cl to the face's Mo", "shortest_distances_Å": {"its Cl to the face's Mo": 2.41, "its Mo to the face's Mo": 2.6}, "height_of_its_Mo_above_the_undisturbed_layer's_highest_heavy_atom_Å": -1.6, "bader_charge_of_the_bound_molecule_e": -1.86}, "reactions": [{"sort": "scission of its Mo–Cl bond", "equation": "MoCl₅ → MoCl₄* + Cl*, where the product has changes beyond this equation (1 more Cl parted from the Mo)", "outcome": "DFT converged a saddle. On the way in between the inhibitors, the potential found no hump that lay above both its own top of the reaction and a level 1.1 eV under the gas.", "doubts": ["Some of these results are doubtful; see the notes after them."], "values": [{"quantity": "energy of the saddle, from the layer and the gas apart", "eV": {"r²SCAN+rVV10": -4.64, "optB88-vdW": -4.12, "rev-vdW-DF2": -4.21}, "agreement": "The slab's 3 methods with dispersion agree on the sign, and span 0.52 eV, or 11% of r²SCAN+rVV10's value."}, {"quantity": "barrier, from the bound precursor to the saddle", "eV": {"r²SCAN+rVV10": 0.43, "optB88-vdW": 0.34, "rev-vdW-DF2": 0.28}, "agreement": "The slab's 3 methods with dispersion span 0.15 eV, or 35% of r²SCAN+rVV10's value."}, {"quantity": "reaction energy with all the products on the surface, from the layer and the gas apart", "eV": {"r²SCAN+rVV10": -5.47, "optB88-vdW": -4.83, "rev-vdW-DF2": -4.9}, "agreement": "The slab's 3 methods with dispersion agree on the sign, and span 0.64 eV, or 12% of r²SCAN+rVV10's value."}], "states": [{"state": "the reaction's top", "energy_eV": -4.64, "lengths_Å": {"Mo149–Cl151": 3.05, "Mo149–Mo77": 2.7, "Cl151–Mo78": 2.63}, "height_of_its_Mo_above_the_undisturbed_layer's_highest_heavy_atom_Å": -1.7, "bonded_neighbours_Å": {"Mo77": "Cl151 2.43, 11 Mo at 2.64 to 3.20", "Mo78": "C106 2.14, C107 2.22, 10 Mo at 2.61 to 3.08, Cl151 2.63", "Mo149": "Cl154 2.40, Cl153 2.43, Cl152 2.44, Cl150 2.52, Mo76 2.60, Mo77 2.70, Mo72 2.82, Mo71 3.14", "Cl151": "Mo77 2.43, Mo82 2.58, Mo78 2.63"}, "bader_charges_e": {"Mo77": 0.21, "Mo78": 0.43, "Mo149": 0.99, "Cl151": -0.61}, "moments_muB": {"cell": 0.09, "Mo77": -0.02, "Mo78": 0.0, "Mo149": 0.24, "Cl151": 0.0}, "work_function_eV": 4.14, "dipole_e_Å": 0.6}, {"state": "the products on the surface", "energy_eV": -5.47, "lengths_Å": {"Mo149–Cl151": 3.84, "Mo149–Mo77": 3.17, "Cl151–Mo78": 2.61}, "height_of_its_Mo_above_the_undisturbed_layer's_highest_heavy_atom_Å": -1.7, "bonded_neighbours_Å": {"Mo77": "Cl151 2.43, 11 Mo at 2.59 to 3.21", "Mo78": "C106 2.18, C107 2.21, 10 Mo at 2.60 to 3.11, Cl151 2.61", "Mo149": "C135 2.25, Cl153 2.40, Cl152 2.43, Cl154 2.48, Mo72 2.63, Mo76 2.64, Mo71 2.90, Mo77 3.17", "Cl151": "Mo77 2.43, Mo82 2.53, Mo78 2.61"}, "bader_charges_e": {"Mo77": 0.21, "Mo78": 0.46, "Mo149": 0.98, "Cl151": -0.6}, "moments_muB": {"cell": 0.6, "Mo77": 0.0, "Mo78": 0.0, "Mo149": 0.7, "Cl151": 0.0}, "work_function_eV": 3.98, "dipole_e_Å": 0.73}], "positions_Å": {"the reaction's top": "Mo71 1.85 13.29 12.99; Mo72 1.54 10.70 12.70; Mo75 -0.36 15.63 12.68; Mo76 -0.84 12.93 12.54; Mo77 -1.10 10.28 12.56; Mo78 -1.58 7.66 12.57; Mo81 -3.44 12.38 12.69; Mo82 -3.79 9.68 12.57; Mo149 -0.20 11.64 14.71; Cl150 -2.61 12.34 14.97; Cl151 -2.15 9.31 14.53; Cl152 0.09 14.07 14.65; Cl153 -0.56 11.36 17.10; Cl154 1.56 10.06 15.08"}, "notes_on_the_results": {"doubts": ["Its saddle wasn't followed down to the reactants and the products.", "Bonds that the equation doesn't show have changed in the products on the surface (Mo149–Cl150 parted), and its energy includes that."]}}, {"sort": "the reaction of a pose as DFT relaxed it", "equation": "MoCl₅ → its products* (Mo–Cl parted)", "outcome": "A pose that the learned potential had reached from the gas, with springs keeping the precursor whole, reacted as DFT relaxed it. No barrier before that pose was searched for.", "values": [{"quantity": "reaction energy with all the products on the surface, from the layer and the gas apart", "eV": {"r²SCAN+rVV10": -3.79, "optB88-vdW": -3.13, "rev-vdW-DF2": -2.92}, "agreement": "The slab's 3 methods with dispersion agree on the sign, and span 0.87 eV, or 23% of r²SCAN+rVV10's value."}], "states": [{"state": "the products on the surface", "energy_eV": -3.79, "height_of_its_Mo_above_the_undisturbed_layer's_highest_heavy_atom_Å": 0.5, "bonded_neighbours_Å": {"Mo149": "H141 2.06, Cl151 2.29, Cl153 2.31, Cl150 2.33, Cl154 2.59, Cl152 2.78"}, "bader_charges_e": {"Mo149": 1.62}, "moments_muB": {"cell": 2.88, "Mo149": 2.3}, "work_function_eV": 5.06, "dipole_e_Å": -0.19}]}], "not_searched": ["No further reaction was searched, since in the learned potential the precursor reacts freely with the face itself."], "note_on_the_rates": "The bound precursor hardly leaves at these temperatures, so its metal is taken up however slowly it then reacts.", "rates": {"celsius": [250, 400, 550], "gas_pressure_Pa": 10, "log10_collisions_with_a_site_per_second": [4.1, 4.1, 4.0], "the_whole_molecule": {"vibrations": "estimated", "entropy_of_adsorption_J_per_mol_K_at_400_C_and_1_bar": -195, "desorption": {"log10_prefactor_per_second_at_400_C": 18.1, "arrhenius_activation_energy_eV_at_400_C": {"r²SCAN+rVV10": 4.93, "rev-vdW-DF2": 4.35, "optB88-vdW": 4.32}, "log10_rate_constant_per_second": {"r²SCAN+rVV10": [-29.5, -18.9, -12.2], "rev-vdW-DF2": [-23.9, -14.5, -8.6], "optB88-vdW": [-23.6, -14.3, -8.4], "spread": [5.9, 4.6, 3.8]}}, "log10_share_of_sites_taken_if_it_did_not_react": {"r²SCAN+rVV10": [0.0, 0.0, 0.0], "rev-vdW-DF2": [0.0, 0.0, 0.0], "optB88-vdW": [0.0, 0.0, 0.0], "spread": [0.0, 0.0, 0.0]}}, "reactions": [{"equation": "MoCl₅ → MoCl₄* + Cl*, where the product has changes beyond this equation (1 more Cl parted from the Mo)", "note": "By r²SCAN+rVV10 at 250 °C its product mostly falls back, so its rate rests on the assumed further step, and would be higher if that is quicker, as when its parts move apart on the metal or one of them desorbs.", "vibrations": "from the clean face and estimated", "over_its_transition_state_from_the_bound_molecule": {"log10_prefactor_per_second_at_400_C": 13.2, "arrhenius_activation_energy_eV_at_400_C": {"r²SCAN+rVV10": 0.49, "rev-vdW-DF2": 0.34, "optB88-vdW": 0.4}, "log10_rate_constant_per_second": {"r²SCAN+rVV10": [8.5, 9.6, 10.2], "rev-vdW-DF2": [9.9, 10.7, 11.1], "optB88-vdW": [9.4, 10.2, 10.8], "spread": [1.4, 1.1, 0.9]}}, "log10_reverse_rate_constant_per_second": {"r²SCAN+rVV10": [4.7, 6.6, 7.8], "rev-vdW-DF2": [5.9, 7.5, 8.6], "optB88-vdW": [5.9, 7.5, 8.5], "spread": [1.2, 0.9, 0.8]}, "log10_rate_of_first_reaching_its_product_per_site_per_second": {"r²SCAN+rVV10": [4.1, 4.1, 4.0], "rev-vdW-DF2": [4.1, 4.1, 4.0], "optB88-vdW": [4.1, 4.1, 4.0], "spread": [0.0, 0.0, 0.0]}, "log10_rate_per_site_per_second_if_it_were_the_only_reaction": {"r²SCAN+rVV10": [3.6, 2.9, 2.4], "rev-vdW-DF2": [3.8, 3.1, 2.5], "optB88-vdW": [3.4, 2.7, 2.2], "spread": [0.4, 0.4, 0.3]}}, {"equation": "MoCl₅ → its products* (Mo–Cl parted)", "note": "No barrier was found on the path to its product. By r²SCAN+rVV10 at 250 °C its product mostly falls back, so its rate rests on the assumed further step, and would be higher if that is quicker.", "vibrations": "estimated", "log10_rate_per_site_per_second_if_it_were_the_only_reaction": {"r²SCAN+rVV10": [-12.4, -9.6, -7.9], "rev-vdW-DF2": [-15.1, -11.8, -9.6], "optB88-vdW": [-12.9, -10.0, -8.2], "spread": [2.7, 2.2, 1.7]}}]}}, "run_times": ["annealing of the layer with the learned potential PET-MAD and D3(BJ), 2 runs (148 to 163 atoms): 433 to 744 s each on 16 vCPUs (AMD EPYC).", "search for the precursor's poses on the layer with the learned potential PET-MAD and D3(BJ), 2 runs (154 to 169 atoms): 614 to 811 s each on 16 vCPUs (AMD EPYC, Intel Xeon).", "search for the precursor's reaction in the layer with the learned potential PET-MAD and D3(BJ), 2 runs (154 to 169 atoms): 1,420 to 4,047 s each on 16 vCPUs (AMD EPYC, Intel Xeon).", "r²SCAN+rVV10 relaxation of a molecule in the DFT code, with the learned potential PET-MAD choosing the steps (6 atoms): 102 s on 8 vCPUs (AMD EPYC).", "r²SCAN+rVV10 single point of a molecule in the DFT code, with a search for lower electronic states (6 atoms): 49 s on 8 vCPUs (AMD EPYC).", "r²SCAN+rVV10 relaxation, with the learned potential PET-MAD choosing the steps, 6 runs (154 to 169 atoms): 618 to 3,381 s each on 32 vCPUs (AMD EPYC, Intel Xeon).", "anneals by molecular dynamics, and relaxations with a learned potential, and not DFT, 3 runs (154 to 169 atoms): 156 to 183 s each on one shared H100.", "r²SCAN+rVV10 single point, with a search for lower electronic states, 7 runs (154 to 169 atoms): 394 to 851 s each on 32 vCPUs (AMD EPYC, Intel Xeon).", "r²SCAN+rVV10 relaxation, with the learned potential PET-MAD choosing the steps, 3 runs (148 to 163 atoms): 89 to 251 s each on 16 vCPUs (AMD EPYC).", "r²SCAN+rVV10 single point, with a search for lower electronic states, 2 runs (148 to 163 atoms): 879 to 1,388 s each on 16 vCPUs (AMD EPYC).", "r²SCAN+rVV10 held relaxation, with the learned potential PET-MAD choosing the steps (169 atoms): 1,224 s on 32 vCPUs (Intel Xeon).", "rev-vdW-DF2 single point, with a search for lower electronic states, 2 runs (148 to 163 atoms): 590 to 713 s each on 16 vCPUs (AMD EPYC).", "optB88-vdW single point, with a search for lower electronic states, 2 runs (148 to 163 atoms): 581 to 1,392 s each on 16 vCPUs (AMD EPYC, Intel Xeon).", "rev-vdW-DF2 single point of a molecule in the DFT code, with a search for lower electronic states (6 atoms): 35 s on 8 vCPUs (AMD EPYC).", "optB88-vdW single point of a molecule in the DFT code, with a search for lower electronic states (6 atoms): 52 s on 8 vCPUs (AMD EPYC).", "rev-vdW-DF2 single point, with a search for lower electronic states, 7 runs (154 to 169 atoms): 246 to 607 s each on 32 vCPUs (AMD EPYC, Intel Xeon).", "optB88-vdW single point, with a search for lower electronic states, 7 runs (154 to 169 atoms): 244 to 426 s each on 32 vCPUs (AMD EPYC, Intel Xeon).", "r²SCAN+rVV10 search for a saddle in the DFT code, with the learned potential PET-MAD choosing the steps (154 atoms): 2,730 s on 32 vCPUs (AMD EPYC)."]}